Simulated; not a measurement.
{"formula": "RbGaSnTe3", "space_group": "Cmcm", "property": "Mössbauer parameters", "of": {"nucleus": "119Sn"}, "method": {"name": "r²SCAN+rVV10", "program": "dft", "known_error": "In our tests its isomer shifts missed 27 measured ones by 0.12 mm/s on average, and its splittings were typically a quarter off, and too large for tin(II)."}, "notes": ["The parameters are for atoms at rest. Velocities are for the γ ray of 23.87 keV. The splitting has the sign of eQVzz, for the excited level's tabulated quadrupole moment Q of −132 mb (Stone, IAEA, INDC(NDS)-0833, 2021).", "The isomer shift is against CaSnO₃ or SnO₂, from the density at the nucleus by a straight line that is fitted to the measured shifts of 27 sites. How well it ranks similar crystals hasn't been tested.", "Spin–orbit coupling is left out, which can move the gradients at and beside Sn and Te. In our tests it moved some heavy elements' by next to nothing, and Bi's in Bi₂Se₃ by over half.", "Where the asymmetry is near 1, the signs and Vzz's axis say little."], "values": {"sites": {"Sn": {"isomer_shift_mm_per_s": 3.55, "quadrupole_splitting_mm_per_s": -0.09, "Vzz_1e21_V_per_m2": 0.95, "asymmetry": 0.81, "Vzz_axis": "at 69° to its shortest bond (to Te)"}}}, "structure": {"cell": {"a": 4.455, "b": 15.856, "c": 11.833}, "sites": [["Rb", "4c", 0, 0.2592, 0.25], ["Ga", "4c", 0, 0.5468, 0.25], ["Sn", "4a", 0, 0, 0], ["Te", "4c", 0, 0.9444, 0.25], ["Te", "8f", 0, 0.3669, 0.5627]], "relaxed_in": "r²SCAN+rVV10", "starting_structure": "a calculated one from the Open Quantum Materials Database"}, "ground_state": {"method": "r²SCAN+rVV10", "program": "dft", "energy_above_hull_meV_per_atom": 26, "magnetic_order": "none"}, "notes_on_the_results": {"notes": ["At Sn, a coarser mesh of k-points changes the quadrupole splitting by 0.01 mm/s.", "By Löwdin's projections, Sn's valence shell holds 1.88 s and 1.90 p electrons, of which the p orbital along the axis of Vzz holds 0.65 electrons, and the two across it 0.63 each on average. These counts move charge from anions to cations, so they compare only between sites with like neighbours, and to about 0.03 electron. In our tests an imbalance of under 0.2 electron followed the gradient poorly. In a few test crystals an s electron was worth about +3.6 mm/s of shift, and a p electron −0.4."]}, "run_times": {"this_property": ["r²SCAN+rVV10 single point with electric field gradients, 2 runs (12 atoms): 21 s (288 k-points) and 27 s (432 k-points) on 16 vCPUs (Intel Xeon).", "r²SCAN+rVV10 single point (12 atoms, 288 k-points): 34 s on 16 vCPUs (Intel Xeon).", "Together these used 22 vCPU-minutes."]}}